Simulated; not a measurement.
{"material": "Ba₀.₅Pb₀.₅HfO₃/BaSn₀.₂₅Ge₀.₇₅O₃ on LaScO₃(001)", "family": "junctions of perovskite oxides", "design": {"substrate": "LaScO3", "face": "001", "first": "Ba0.5Pb0.5HfO3", "second": "BaSn0.25Ge0.75O3"}, "junction": "Ba₀.₅Pb₀.₅HfO₃/BaSn₀.₂₅Ge₀.₇₅O₃ on LaScO₃(001)", "structure": "perovskite", "substrate": "LaScO₃", "face": "(001)", "method": {"program": "dft", "version": "0.2.0 for most permittivities and relaxations of superlattices", "settings": "PAW at 520 eV. Each layer is relaxed in r²SCAN as a strained bulk crystal. Its band edges are those of a dielectric-dependent hybrid, which is PBE0 with its share of exact exchange set once to the inverse of the layer's electronic permittivity in r²SCAN. r²SCAN adds the shifts from a finer k-mesh and from spin–orbit coupling. The potentials at the atoms of an r²SCAN superlattice line up the two layers, whose middles are held while the interfaces relax, and the barriers are the mean of its two interfaces'."}, "check_against_measurements": {"summary": "The barrier for holes was compared with five measured junctions (Schafranek et al., 2011; Treske et al., 2015; Baniecki et al., 2017; Kim et al., 2019; Hoffmann et al., 2026), which are too few for a verdict. Two of the five are photoemission values that their authors think 0.3 and 0.4 eV too small, and two more junctions were left out since laboratories disagree. Its mean error was 0.58 eV in a value, more than the measured values' mean size of 0.34 eV, and 0.43 eV in a change between two junctions, which beats predicting no change (0.73 eV) only through one of the five. Two barriers calculated as 1.1 eV were measured as 0.16 and 0.30 eV, and one calculated as −0.54 eV as 0.15 eV. HSE06, which hadn't been chosen beforehand, did better on the same five, with 0.37 eV in a value and 0.16 eV in a change. The barrier for electrons did worse than predicting no change, with a mean error of 1.2 eV on six junctions, whose values were derived from valence offsets and gaps, or from tunnelling fits that their authors call underestimates (Kim et al., 2017 and 2019; Cho et al., 2021). Alloys and the gaps are unchecked.", "properties": {"barrier for holes": {"bar": "missed, with too few cases, an error in a change of 0.43 eV, against a bar of 0.35 and 0.73 for predicting no change, and an error in a value of 0.58 eV, against a bar of 0.17", "least_change_taken_as_resolved": "0.75 eV"}}, "failed": {"barrier for electrons": "an error in a change of 0.83 eV, against a bar of 0.13 and 0.27 for predicting no change"}}, "warnings": "An alloy is one small ordered cell, the interfaces are undoped, and the atoms don't vibrate. Whether a layer could be grown, or would relax its strain, separate or take another structure, is untested. Each bulk layer keeps a centre of inversion, so a ferroelectric is calculated unpolarised. The superlattice's free planes can polarise. In five junctions with a titanate, barring their moves in the plane changed the r²SCAN line-up by up to 0.05 eV. Relaxed in the DFT code's r²SCAN, eleven alloys' lattice constants lay from 0.1% below to 0.8% above the interpolated ones, so an alloy's strains can be out by that much. Two B cations in equal amounts are in rock-salt order, whose gap may be far from a random alloy's. The layers share an AO plane at one interface and a BO₂ plane at the other, and the barriers are the mean of the two. Those planes leave no charge even where the cations' valences differ, so any electron gas is left out.", "definitions": "The barrier for electrons is the second layer's conduction edge less the first's, and that for holes is the first's valence edge less the second's. Of the four methods, the last is the result, and the only one that the check against measurements speaks of. The substrate only sets the lattice in the plane. Strain is positive under tension, against a lattice that in an alloy is interpolated linearly between calculated ones.", "barriers_from_the_first_layer_into_the_second_eV": {"r²SCAN": {"electrons": -3.41, "holes": 0.065}, "HSE06": {"electrons": -3.433, "holes": 0.459}, "dielectric-dependent hybrid": {"electrons": -3.476, "holes": 0.391}, "that hybrid with spin–orbit coupling": {"electrons": -2.683, "holes": 0.396}}, "calculated_alignment": "staggered (type II)", "layers": [{"material": "Ba₀.₅Pb₀.₅HfO₃", "is_an_ordered_model_of_an_alloy": true, "strains_along_the_cell_vectors_in_the_plane_percent": [-2.18, -2.18], "principal_strains_in_the_plane_percent": [-2.18, -2.18], "strain_along_the_growth_percent": 2.02, "mean_bonds_A": {"Hf–O": 2.076}, "mean_B_O_B_angles_degrees": {"in the plane": 161.0, "across the plane": 174.2}, "electronic_permittivity_r2scan": 5.06, "share_of_exact_exchange": 0.197, "orbitals_of_the_edges_r2scan": {"valence": {"O 2p": 0.785, "Pb 6s": 0.209}, "conduction": {"O 2s": 0.112, "O 2p": 0.088, "Hf 5s": 0.006, "Hf 6s": 0.008, "Hf 5d": 0.034, "Ba 5s": 0.007, "Ba 6s": 0.052, "Pb 6p": 0.692}}, "gap_eV": {"r²SCAN": 3.877, "HSE06": 4.486, "dielectric-dependent hybrid": 4.793, "that hybrid with spin–orbit coupling": 3.998}, "structure_before_relaxing_A": {"symbols": ["O", "O", "O", "O", "O", "O", "O", "O", "O", "O", "O", "O", "Hf", "Hf", "Hf", "Hf", "Ba", "Pb", "Ba", "Pb"], "cell": [[5.733, 0.0, 0.0], [0.0, 5.733, 0.0], [0.0, 0.0, 8.398536]], "positions": [[1.289925, 1.576575, -0.209981], [4.156425, 1.289925, 0.209981], [1.576575, 4.443075, -0.209981], [4.443075, 4.156425, 0.209981], [0.286626, 0.0, 2.099634], [2.579874, 2.8665, 2.099634], [1.576575, 1.289925, 4.40925], [4.443075, 1.576575, 3.989287], [1.289925, 4.156425, 4.40925], [4.156425, 4.443075, 3.989287], [-0.286626, 0.0, 6.298902], [3.153126, 2.8665, 6.298902], [0.0, 0.0, 0.0], [2.8665, 2.8665, 0.0], [0.0, 0.0, 4.199268], [2.8665, 2.8665, 4.199268], [2.8665, 0.0, 2.099634], [0.0, 2.8665, 2.099634], [2.8665, 0.0, 6.298902], [0.0, 2.8665, 6.298902]]}, "structure_after_relaxing_A": {"symbols": ["O", "O", "O", "O", "O", "O", "O", "O", "O", "O", "O", "O", "Hf", "Hf", "Hf", "Hf", "Ba", "Pb", "Ba", "Pb"], "cell": [[5.733, 0.0, 0.0], [0.0, 5.733, 0.0], [0.0, -0.025067, 8.455231]], "positions": [[1.193393, 1.649592, 8.397622], [4.065678, 1.200917, 0.040289], [1.667322, 4.507016, 8.414942], [4.539607, 4.058341, 0.057609], [0.063918, -0.006267, 2.113808], [2.715894, 2.860233, 2.113808], [1.667322, 1.188383, 4.267904], [4.539607, 1.662126, 4.170006], [1.193393, 4.045807, 4.285225], [4.065678, 4.51955, 4.187327], [5.669082, -0.0188, 6.341423], [3.017106, 2.8477, 6.341423], [-0.0, 0.0, 0.0], [2.8665, 2.8665, -0.0], [-0.0, -0.012534, 4.227615], [2.8665, 2.853966, 4.227615], [2.879843, -0.006267, 2.113808], [0.105742, 2.860233, 2.113808], [2.853157, -0.0188, 6.341423], [-0.105742, 2.8477, 6.341423]]}}, {"material": "BaSn₀.₂₅Ge₀.₇₅O₃", "is_an_ordered_model_of_an_alloy": true, "strains_along_the_cell_vectors_in_the_plane_percent": [2.08, 2.08], "principal_strains_in_the_plane_percent": [2.08, 2.08], "strain_along_the_growth_percent": -1.19, "mean_bonds_A": {"Sn–O": 2.087, "Ge–O": 1.978}, "mean_B_O_B_angles_degrees": {"in the plane": 180.0, "across the plane": 180.0}, "electronic_permittivity_r2scan": 5.08, "share_of_exact_exchange": 0.197, "orbitals_of_the_edges_r2scan": {"valence": {"O 2p": 0.998}, "conduction": {"O 2s": 0.206, "O 2p": 0.17, "Sn 5s": 0.179, "Ge 4s": 0.415, "Ba 6s": 0.024}}, "gap_eV": {"r²SCAN": 0.532, "HSE06": 1.512, "dielectric-dependent hybrid": 1.709, "that hybrid with spin–orbit coupling": 1.711}, "structure_before_relaxing_A": {"symbols": ["O", "O", "O", "O", "O", "O", "O", "O", "O", "O", "O", "O", "Sn", "Ge", "Ge", "Ge", "Ba", "Ba", "Ba", "Ba"], "cell": [[5.733, 0.0, 0.0], [0.0, 5.733, 0.0], [0.0, 0.0, 7.845338]], "positions": [[1.289925, 1.576575, -0.196114], [4.156425, 1.289925, 0.196114], [1.576575, 4.443075, -0.196114], [4.443075, 4.156425, 0.196114], [0.286678, 0.0, 1.961334], [2.579822, 2.8665, 1.961334], [1.576575, 1.289925, 4.118783], [4.443075, 1.576575, 3.726555], [1.289925, 4.156425, 4.118783], [4.156425, 4.443075, 3.726555], [-0.286678, 0.0, 5.884003], [3.153178, 2.8665, 5.884003], [0.0, 0.0, 0.0], [2.8665, 2.8665, 0.0], [0.0, 0.0, 3.922669], [2.8665, 2.8665, 3.922669], [2.8665, 0.0, 1.961334], [0.0, 2.8665, 1.961334], [2.8665, 0.0, 5.884003], [0.0, 2.8665, 5.884003]]}, "structure_after_relaxing_A": {"symbols": ["O", "O", "O", "O", "O", "O", "O", "O", "O", "O", "O", "O", "Sn", "Ge", "Ge", "Ge", "Ba", "Ba", "Ba", "Ba"], "cell": [[5.733, 0.0, 0.0], [0.0, 5.733, 0.0], [3e-05, 0.000158, 7.848759]], "positions": [[1.483194, 1.483363, 7.848805], [4.238405, 1.494574, -6.1e-05], [1.494625, 4.238585, 7.84882], [4.249836, 4.249796, -4.6e-05], [-4e-06, 1.5e-05, 2.049701], [2.866649, 2.866434, 1.978719], [1.564928, 1.564997, 3.924279], [4.424351, 1.308581, 3.924477], [1.308679, 4.424577, 3.924282], [4.168102, 4.168162, 3.92448], [5.733034, 0.000143, 5.799058], [2.866381, 2.866724, 5.87004], [-0.0, -0.0, -0.0], [2.8665, 2.8665, -0.0], [1.5e-05, 7.9e-05, 3.924379], [2.866515, 2.866579, 3.924379], [2.866649, 3.7e-05, 1.995804], [0.000106, 2.866496, 1.995851], [2.866381, 0.000121, 5.852954], [-7.5e-05, 2.866663, 5.852907]]}}], "superlattice": {"thicknesses_A": {"Ba₀.₅Pb₀.₅HfO₃": 23.3, "BaSn₀.₂₅Ge₀.₇₅O₃": 25.5}, "atoms_held": [1, 3, 6, 8, 11, 14, 17, 20, 23, 26, 29, 31, 34, 36, 39, 42, 45, 48, 51, 53, 56, 59, 63, 66, 70, 73, 76, 79, 82, 85, 89, 92, 95, 98, 102, 105, 108, 111, 115, 118], "structure_before_relaxing_A": {"symbols": ["O", "O", "O", "O", "O", "O", "O", "O", "O", "O", "O", "O", "O", "O", "O", "O", "O", "O", "O", "O", "O", "O", "O", "O", "O", "O", "O", "O", "O", "O", "O", "O", "O", "Hf", "Hf", "Hf", "Hf", "Hf", "Hf", "Hf", "Hf", "Hf", "Hf", "Hf", "Ba", "Ba", "Ba", "Pb", "Pb", "Pb", "Ba", "Ba", "Pb", "Pb", "Pb", "O", "O", "O", "O", "O", "O", "O", "O", "O", "O", "O", "O", "O", "O", "O", "O", "O", "O", "O", "O", "O", "O", "O", "O", "O", "O", "O", "O", "O", "O", "O", "O", "O", "O", "O", "O", "O", "O", "O", "Sn", "Sn", "Sn", "Ge", "Ge", "Ge", "Ge", "Ge", "Ge", "Ge", "Ge", "Ge", "Ge", "Ba", "Ba", "Ba", "Ba", "Ba", "Ba", "Ba", "Ba", "Ba", "Ba", "Ba", "Ba", "Ba"], "cell": [[5.733, 0.0, 0.0], [0.0, 5.733, 0.0], [9.8e-05, -0.068421, 48.760352]], "positions": [[1.19349, 1.606238, 48.702743], [1.193393, 1.649592, 8.397622], [1.193393, 1.624525, 16.852853], [4.065678, 1.17585, 8.49552], [4.065678, 1.150783, 16.950751], [1.667419, 4.463662, 48.720063], [1.667322, 4.507016, 8.414942], [1.667322, 4.481949, 16.870173], [4.539607, 4.033274, 8.51284], [4.539607, 4.008207, 16.968071], [0.063918, 5.726733, 2.113808], [0.063918, 5.701666, 10.569039], [0.063918, 5.676599, 19.02427], [2.715894, 2.860233, 2.113808], [2.715894, 2.835166, 10.569039], [2.715894, 2.810099, 19.02427], [1.667322, 1.188383, 4.267904], [1.667322, 1.163316, 12.723135], [1.667322, 1.138249, 21.178366], [4.539607, 1.662126, 4.170006], [4.539607, 1.637059, 12.625237], [4.539607, 1.611992, 21.080468], [1.193393, 4.045807, 4.285225], [1.193393, 4.02074, 12.740456], [1.193393, 3.995673, 21.195687], [4.065678, 4.51955, 4.187327], [4.065678, 4.494483, 12.642558], [4.065678, 4.469416, 21.097789], [5.669082, 5.7142, 6.341423], [5.669082, 5.689133, 14.796654], [3.017106, 2.8477, 6.341423], [3.017106, 2.822633, 14.796654], [3.017106, 2.797566, 23.251885], [-0.0, 0.0, 0.0], [5.733, 5.707933, 8.455231], [5.733, 5.682866, 16.910462], [2.8665, 2.841433, 8.455231], [2.8665, 2.816366, 16.910462], [5.733, 5.720466, 4.227615], [5.733, 5.695399, 12.682846], [5.733, 5.670332, 21.138077], [2.8665, 2.853966, 4.227615], [2.8665, 2.828899, 12.682846], [2.8665, 2.803832, 21.138077], [2.879843, 5.726733, 2.113808], [2.879843, 5.701666, 10.569039], [2.879843, 5.676599, 19.02427], [0.105742, 2.860233, 2.113808], [0.105742, 2.835166, 10.569039], [0.105742, 2.810099, 19.02427], [2.853157, 5.7142, 6.341423], [2.853157, 5.689133, 14.796654], [5.627258, 2.8477, 6.341423], [5.627258, 2.822633, 14.796654], [5.627258, 2.797566, 23.251885], [1.483171, 1.41431, 25.214121], [1.483201, 1.414468, 33.06288], [1.483231, 1.414626, 40.911639], [4.238412, 1.425679, 25.214014], [4.238442, 1.425837, 33.062773], [4.238472, 1.425995, 40.911532], [4.238502, 1.426153, 48.760291], [1.494602, 4.169532, 25.214136], [1.494632, 4.16969, 33.062895], [1.494662, 4.169848, 40.911654], [4.249843, 4.180901, 25.214029], [4.249873, 4.181059, 33.062788], [4.249903, 4.181217, 40.911547], [4.249933, 4.181375, 48.760306], [5.733003, 5.66412, 27.263776], [5.733033, 5.664278, 35.112535], [5.733063, 5.664436, 42.961294], [2.866656, 2.797539, 27.192794], [2.866686, 2.797697, 35.041553], [2.866716, 2.797855, 42.890312], [1.564935, 1.496102, 29.138354], [1.564965, 1.49626, 36.987113], [1.564995, 1.496418, 44.835872], [4.424358, 1.239686, 29.138552], [4.424388, 1.239844, 36.987311], [4.424418, 1.240002, 44.83607], [1.308686, 4.355682, 29.138357], [1.308716, 4.35584, 36.987116], [1.308746, 4.355998, 44.835875], [4.168109, 4.099267, 29.138555], [4.168139, 4.099425, 36.987314], [4.168169, 4.099583, 44.836073], [5.733011, 5.66409, 23.164374], [5.733041, 5.664248, 31.013133], [5.733071, 5.664406, 38.861892], [0.000101, 5.664564, 46.710651], [2.866388, 2.797829, 31.084115], [2.866418, 2.797987, 38.932874], [2.866448, 2.798145, 46.781633], [5.733007, 5.664105, 25.214075], [5.733037, 5.664263, 33.062834], [5.733067, 5.664421, 40.911593], [2.866507, 2.797605, 25.214075], [2.866537, 2.797763, 33.062834], [2.866567, 2.797921, 40.911593], [2.8665, 2.8665, 0.0], [5.733022, 5.664184, 29.138454], [5.733052, 5.664342, 36.987213], [5.733082, 5.6645, 44.835972], [2.866522, 2.797684, 29.138454], [2.866552, 2.797842, 36.987213], [2.866582, 2.798, 44.835972], [2.866656, 5.664142, 27.209879], [2.866686, 5.6643, 35.058638], [2.866716, 5.664458, 42.907397], [0.000113, 2.797601, 27.209926], [0.000143, 2.797759, 35.058685], [0.000173, 2.797917, 42.907444], [2.866358, 5.664068, 23.21827], [2.866388, 5.664226, 31.067029], [2.866418, 5.664384, 38.915788], [2.866448, 5.664542, 46.764547], [5.732932, 2.797768, 31.066982], [5.732962, 2.797926, 38.915741], [5.732992, 2.798084, 46.7645]]}, "structure_after_relaxing_A": {"symbols": ["O", "O", "O", "O", "O", "O", "O", "O", "O", "O", "O", "O", "O", "O", "O", "O", "O", "O", "O", "O", "O", "O", "O", "O", "O", "O", "O", "O", "O", "O", "O", "O", "O", "Hf", "Hf", "Hf", "Hf", "Hf", "Hf", "Hf", "Hf", "Hf", "Hf", "Hf", "Ba", "Ba", "Ba", "Pb", "Pb", "Pb", "Ba", "Ba", "Pb", "Pb", "Pb", "O", "O", "O", "O", "O", "O", "O", "O", "O", "O", "O", "O", "O", "O", "O", "O", "O", "O", "O", "O", "O", "O", "O", "O", "O", "O", "O", "O", "O", "O", "O", "O", "O", "O", "O", "O", "O", "O", "O", "Sn", "Sn", "Sn", "Ge", "Ge", "Ge", "Ge", "Ge", "Ge", "Ge", "Ge", "Ge", "Ge", "Ba", "Ba", "Ba", "Ba", "Ba", "Ba", "Ba", "Ba", "Ba", "Ba", "Ba", "Ba", "Ba"], "cell": [[5.733, 0.0, 0.0], [0.0, 5.733, 0.0], [9.8e-05, -0.068421, 48.760352]], "positions": [[1.47349, 1.42969, 48.80919], [1.193393, 1.649592, 8.397622], [1.197625, 1.619758, 16.856769], [4.065678, 1.17585, 8.49552], [4.064092, 1.148712, 16.946932], [1.488372, 4.169765, 48.808966], [1.667322, 4.507016, 8.414942], [1.666013, 4.480399, 16.871565], [4.539607, 4.033274, 8.51284], [4.540597, 4.006897, 16.956526], [0.044918, 5.701873, 2.120913], [0.063918, 5.701666, 10.569039], [0.046933, 5.652567, 19.015658], [2.744552, 2.869621, 2.027273], [2.715894, 2.835166, 10.569039], [2.732274, 2.816765, 19.035224], [1.662099, 1.208415, 4.224024], [1.667322, 1.163316, 12.723135], [1.653041, 1.148794, 21.144252], [4.54159, 1.656743, 4.159606], [4.539607, 1.637059, 12.625237], [4.510102, 1.592257, 21.08013], [1.22088, 4.063262, 4.251161], [1.193393, 4.02074, 12.740456], [1.208784, 4.017383, 21.157047], [4.070042, 4.526882, 4.191198], [4.065678, 4.494483, 12.642558], [4.077936, 4.450091, 21.107061], [5.680125, 5.793153, 6.335213], [5.669082, 5.689133, 14.796654], [3.014197, 2.831456, 6.315281], [3.017106, 2.822633, 14.796654], [2.959673, 2.791409, 23.302314], [-0.031532, -0.006377, 0.082769], [5.733, 5.707933, 8.455231], [5.731835, 5.684523, 16.902474], [2.8665, 2.841433, 8.455231], [2.866722, 2.815399, 16.918278], [5.736089, 5.714082, 4.231969], [5.733, 5.695399, 12.682846], [5.732278, 5.671333, 21.100749], [2.887952, 2.855411, 4.191756], [2.8665, 2.828899, 12.682846], [2.856072, 2.803525, 21.151215], [2.876206, 5.733934, 2.077463], [2.879843, 5.701666, 10.569039], [2.879044, 5.676776, 19.025567], [0.181147, 2.876047, 2.049711], [0.105742, 2.835166, 10.569039], [0.09992, 2.840092, 19.047769], [2.850749, 5.708282, 6.326574], [2.853157, 5.689133, 14.796654], [5.628753, 2.760073, 6.322067], [5.627258, 2.822633, 14.796654], [5.605288, 2.752869, 23.312564], [1.467848, 1.444169, 25.1674], [1.483201, 1.414468, 33.06288], [1.482561, 1.40963, 40.940922], [4.253655, 1.424776, 25.23282], [4.238442, 1.425837, 33.062773], [4.239047, 1.423444, 40.901278], [4.226385, 1.416857, 48.882114], [1.501018, 4.179288, 25.159769], [1.494632, 4.16969, 33.062895], [1.490874, 4.170506, 40.941064], [4.273763, 4.162207, 25.231911], [4.249873, 4.181059, 33.062788], [4.249944, 4.179654, 40.903314], [4.243618, 4.159734, 48.871052], [5.837172, 5.630669, 27.262948], [5.733033, 5.664278, 35.112535], [5.649361, 5.69173, 42.988322], [2.780896, 2.780561, 27.181703], [2.866686, 2.797697, 35.041553], [2.935802, 2.810138, 42.900682], [1.550413, 1.433986, 29.144426], [1.564965, 1.49626, 36.987113], [1.626768, 1.574787, 44.875032], [4.493682, 1.163433, 29.124487], [4.424388, 1.239844, 36.987311], [4.393613, 1.310434, 44.868486], [1.340273, 4.292496, 29.147026], [1.308716, 4.35584, 36.987116], [1.245034, 4.428403, 44.872617], [4.108233, 4.023384, 29.12528], [4.168139, 4.099425, 36.987314], [4.183376, 4.161052, 44.86685], [5.691067, 5.716531, 23.206454], [5.797384, 5.634432, 31.010486], [5.733071, 5.664406, 38.861892], [-0.102008, 5.683487, 46.740741], [2.821149, 2.779668, 31.086763], [2.866418, 2.797987, 38.932874], [2.955333, 2.811401, 46.831504], [5.756013, 5.660552, 25.213056], [5.733037, 5.664263, 33.062834], [5.714237, 5.661686, 40.924475], [2.826789, 2.799726, 25.207264], [2.866537, 2.797763, 33.062834], [2.895541, 2.795016, 40.931588], [2.896965, 2.861166, 0.085867], [5.903164, 5.803542, 29.137425], [5.733052, 5.664342, 36.987213], [5.563285, 5.521774, 44.872367], [2.703584, 2.933327, 29.138531], [2.866552, 2.797842, 36.987213], [3.037383, 2.660309, 44.876557], [2.941306, 5.681972, 27.206395], [2.866686, 5.6643, 35.058638], [2.798401, 5.646008, 42.922645], [-0.074591, 2.812788, 27.201183], [0.000143, 2.797759, 35.058685], [0.080189, 2.779737, 42.925373], [2.859618, 5.658094, 23.241132], [2.926296, 5.681638, 31.075161], [2.866418, 5.664384, 38.915788], [2.79152, 5.640099, 46.796032], [5.667231, 2.814096, 31.072705], [5.732962, 2.797926, 38.915741], [5.814448, 2.776643, 46.805629]]}}, "run_times": ["r²SCAN relaxation of a strained layer in the DFT code, 4 runs (20 atoms): 41 to 159 s each on 16 vCPUs (AMD EPYC, Intel Xeon).", "r²SCAN bands and permittivity of a strained layer in the DFT code, 2 runs (20 atoms): 241 to 324 s each on 16 vCPUs (Intel Xeon).", "r²SCAN, HSE06, dielectric-dependent hybrid and spin–orbit levels of a strained layer in the DFT code, 2 runs (20 atoms): 175 to 351 s each on 16 vCPUs (AMD EPYC, Intel Xeon).", "r²SCAN relaxation of the superlattice (120 atoms): 273 s on 16 vCPUs (AMD EPYC)."]}